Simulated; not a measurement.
{"formula": "Rb3Ta2AsS11", "space_group": "Cc", "property": "the gap and the moments in a hybrid functional", "method": {"name": "a hybrid functional, starting from the crystal as relaxed in r²SCAN+rVV10", "program": "dft", "settings": {"hybrid": "B3LYP"}, "run_in": "B3LYP", "as_run": ["The DFT code calculated the crystal as relaxed in r²SCAN+rVV10, with no atom moved, in B3LYP, which has 20% exact exchange at every range, with parameters fitted to molecules."], "in_general": "Bands and any moments are made self-consistent in the hybrid from the ground state's magnetic order, with atoms held and without spin–orbit coupling. The less a crystal screens, the more exact exchange it needs. In our tests against 125 nonmagnetic solids' measured gaps, HSE06 was mostly nearer where PBE0 gave under 5 eV, which averaged 0.5 too wide. PBE0 was nearer above. Beyond 6.5 eV both fell short. The DFT code gives the levels and the moments, and our own scripts find the band edges among them."}, "notes": ["The DFT code calculated the crystal as relaxed in r²SCAN+rVV10, with no atom moved, in B3LYP, which has 20% exact exchange at every range, with parameters fitted to molecules."], "values": {"band_gap_by_B3LYP_in_eV": 3.18}, "structure": {"cell": {"a": 14.492, "b": 12.793, "c": 9.602, "beta": 99.45}, "sites": [["Rb", "4a", 0, 0.0655, 0], ["Rb", "4a", 0.1175, 0.4188, 0.7573], ["Rb", "4a", 0.2478, 0.0782, 0.6701], ["Ta", "4a", 0.1998, 0.2303, 0.2773], ["Ta", "4a", 0.3851, 0.2928, 0.091], ["As", "4a", 0.4656, 0.1568, 0.8296], ["S", "4a", 0.0317, 0.1672, 0.681], ["S", "4a", 0.0959, 0.3047, 0.074], ["S", "4a", 0.1177, 0.3424, 0.4293], ["S", "4a", 0.1328, 0.0826, 0.3308], ["S", "4a", 0.202, 0.2085, 0.0217], ["S", "4a", 0.2986, 0.4566, 0.0359], ["S", "4a", 0.3052, 0.4057, 0.2415], ["S", "4a", 0.332, 0.2509, 0.473], ["S", "4a", 0.3658, 0.1673, 0.3024], ["S", "4a", 0.3997, 0.3151, 0.8379], ["S", "4a", 0.4012, 0.1032, 0.0196]], "relaxed_in": "r²SCAN+rVV10", "starting_structure": "a measured one from the Crystallography Open Database"}, "notes_on_the_results": {"notes": ["Band gap (B3LYP): 3.18 eV, indirect, from Γ to a point near k = (0.85, 0, −0.58). The least direct gap is 3.26 eV, at a point near k = (0.71, 0.02, 0.39). r²SCAN+rVV10's own gap is 2.10 eV, and its least direct gap is 2.18 eV. Here k is in the reciprocal axes of the conventional cell."]}, "run_times": {"this_calculation": ["B3LYP single point with band energies (34 atoms, 12 k-points, bands at 5 k-points): 66 s on 32 vCPUs (AMD EPYC)."]}}